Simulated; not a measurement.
{"formula": "MoCo3", "space_group": "P6_3/mmc", "property": "relaxed structure and formation energy", "method": {"name": "r²SCAN", "program": "dft", "known_error": "On magnetic metals in our tests, it missed measured formation enthalpies by 0.08 eV per atom and volumes by 2% on average."}, "notes": ["A learned potential took the relaxation's first steps, and DFT finished it. No distortion of lower symmetry was looked for, except any that an order of spins or orbitals brings, so the crystal may be unstable against one.", "The hull is built from a list of measured and predicted phases of these elements, in the same method. Most of those were relaxed by a learned potential and then loosely by DFT, which in a few left the potential's cell as it was.", "In our tests the cohesive energies of 22 transition metals missed by 0.4 eV per atom on average, and a compound carries its elements' errors in proportion.", "The states at the Fermi level are averaged over about 0.1 eV.", "The formation energy is relative to bcc Mo and ferromagnetic fcc Co (lower in r²SCAN than its usual form).", "r²SCAN puts the magnetic metals Cr, Fe and Co too low in energy beside many of their compounds, so one that has been made can seem unstable, most of all where that element is among its competing phases. In our tests, the formation energies of CoSb, Co₂P, Zr₂Co, HfCo₂, FeGe, FeSi and Cr₃Si lay about 0.1 to 0.2 eV per atom above measured ones, but those of Pt's alloys with Cr or Fe (CrPt₃, FePt, FePt₃ and Fe₃Pt) lay about as far below.", "A non-collinear magnetic order, of which none was calculated, may be lower.", "r²SCAN can give a metal moments that are too large, or that the real one lacks, and can choose the wrong order."], "caution": "Some of these results are doubtful; see the notes after them.", "structure": {"cell": {"a": 5.076, "c": 4.132}, "sites": [["Mo", "2c", "1/3", "2/3", 0.25], ["Co", "6h", 0.8374, 0.6748, 0.25]], "relaxed_in": "r²SCAN", "before_relaxation": {"source": "a measured one from the Crystallography Open Database", "space_group": "P6_3/mmc", "cell": {"a": 5.125, "c": 4.112}, "sites": [["Mo", "2c", "1/3", "2/3", 0.25], ["Co", "6h", 0.8373, 0.6746, 0.25]]}}, "values": {"formation_energy_eV_per_atom": 0.102, "energy_above_hull_meV_per_atom": 102, "cohesive_energy_eV_per_atom": 4.85, "band_gap_eV": 0.0, "states_at_fermi_level_per_eV_per_atom": 0.69, "unenhanced_sommerfeld_coefficient_mJ_per_K2_per_mol_of_atoms": 1.63, "density_g_per_cm3": 9.82, "volume_Å3_per_atom": 11.53, "magnetic_order": "antiferromagnetic", "kind_of_order_is_decided_in_this_method": true, "net_moment_μB_per_formula_unit": 0.0, "dimensions_of_bonding": 3, "is_polar": false, "nearest_neighbours_Å": {"Co–Co": 2.48, "Mo–Co": 2.54}, "neighbours": {"Mo": "12 Co (6 at 2.54 and 6 at 2.55 Å) [anticuboctahedron]", "Co": "8 Co (2 at 2.48, 4 at 2.51 and 2 at 2.60 Å) and 4 Mo (2 at 2.54 and 2 at 2.55 Å) [anticuboctahedron]"}, "shortest_distances_of_other_pairs_Å": {"Mo–Mo": 3.59}, "lowest_mixture_of_other_formulas": [{"formula": "Co", "share_of_atoms": 0.75}, {"formula": "Mo", "share_of_atoms": 0.25}], "energy_above_that_mixture_meV_per_atom": 102}, "measured": ["Measured at an unlisted temperature: a = 5.125 Å and c = 4.112 Å (Acta Crystallographica 18, 855, 1965; COD 2310283). The relaxed volume is 1.4% smaller. In the measured cell, the relaxed fractional coordinates put every atom within 0.01 Å of its measured place.", "Measured: formation enthalpy -21.2 kJ/mol (298 K, solid-electrolyte emf data).", "Measured: volume 11.69 Å³/atom (diffraction)."], "notes_on_the_results": {"notes": ["Another structure of this formula, one built by analogy with a form of MoNi₃, in space group Pmmn, lies 12 meV per atom above the crystal.", "The relaxed crystal is itself among the listed phases, one from the Materials Project, and the Materials Project or the COD lists a sample in its space group.", "In its magnetic order, a distortion strains the crystal by up to 0.9% and shifts atoms by up to 0.01 Å, which is averaged out in the structure that is given."]}, "run_times": {"relaxation_and_ground_state": ["r²SCAN single point, 8 runs (8 atoms): from 16 s (640 k-points, light settings) to 2.3 min (640 k-points, spin-polarised, light settings) on 4 vCPUs, summing to 10 min.", "r²SCAN single point, 10 runs (spin-polarised): from 20 s to 6.4 min (both of those: 16 atoms, 320 k-points, light settings) on 16 vCPUs, summing to 17 min.", "r²SCAN relaxation, 3 runs (spin-polarised): from 79 s (16 atoms, 210 k-points, 6 steps) to 95 s (8 atoms, 576 k-points, 6 steps) on 16 vCPUs, summing to 4.3 min.", "r²SCAN single point, with its SCF unconverged, 2 runs (8 atoms, 640 k-points, spin-polarised, light settings): 5.7 to 6.3 min each on 4 vCPUs.", "r²SCAN single point with band energies (16 atoms, 448 k-points, bands at 240 k-points, spin-polarised): 88 s on 16 vCPUs (AMD EPYC).", "Together these used 7.5 vCPU-hours."]}}